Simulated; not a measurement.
{"film": "amorphous Ga₂O₃", "defect": "two H in an oxygen vacancy", "method": "Plane-wave PAW DFT in VASP 6.6.1, with the potentials In_d, Ga_d_GW, Zn, O and H, at 450 eV, in a periodic amorphous cell of about 72 metal atoms, made self-consistent at the one k-point (¼, ¼, ¼). Each run begins with a rough one in PBEsol, which in a charged cell gives a BRMIX warning, as it starts from neutral atoms. Every run is a single point at a structure that r²SCAN relaxed in our DFT code, in a cell that a learned potential had quenched. A defect's structure is a minimum from a search about one site. It needn't be the lowest there, nor its charge the stable one. The cell has one defect for about 100 O, and a uniform background cancels any charge. Its O are matched to the perfect film's by the least movement, which also names any vacant site, and a distance from the defect is from the nearest of that site and its H. r²SCAN and LAK are meta-GGAs, and HSE06 is a screened hybrid. A quadrupole coupling, as NMR sees it, is C_Q = eQV_zz/h, where V_zz is the largest principal value in size of the electric field gradient at the nucleus, with the atoms at rest and no spin. η is that tensor's asymmetry, from 0 to 1, and near 1 the sign of C_Q means little. Q is 2.85783 for ²H, −25.58 for ¹⁷O, 772 for ¹¹⁵In, 107 for ⁷¹Ga and 122 for ⁶⁷Zn, in mb (Pyykkö, Mol. Phys. 116, 1328, 2018), the last good to 8%. The cores are frozen, so their polarisation is left out. The atoms described are any H, any hydroxyl's O, the nearest metal to any H on metal and, where electrons are trapped, the nearby metal or pair of metals whose spheres gain most s electrons in r²SCAN. Beside an H, those must also match the metals that hold the electrons in our DFT code. If that leaves no O or no metal, the most changed one is added, which is that within 4 Å whose 1s level the defect moves most, up or down. In, Ga and Zn count as bonded to O within 2.65, 2.35 and 2.5 Å, and to H within 2.45, 2.2 and 2.25, and H to O within 1.3.", "film's_making": "The film is modelled by 8 cubic, periodic and stoichiometric cells of 180 atoms, with no surface and no hydrogen of their own. A learned potential cooled each from a melt, at 10 K/ps from 1,900 to 700 K, at no pressure. r²SCAN relaxed the cells to zero pressure, though a cube keeps a shear stress of about 1 GPa, and aged them: it put a vacancy (neutral, and +2) or a proton at each O, or a hydride beside each metal atom, relaxed, undid that and relaxed again, and kept any form that was over 0.04 eV lower with no O–O or metal–metal bond. A wider search can still find lower ones. A sputtered or ALD film isn't made so, and its structure may differ.", "known_errors": "Against PySCF's r²SCAN with all electrons in 11 small molecules, the gradients at In, Ga and Zn were on average 10 to 12% too small with the usual potentials, and 2 to 4% with semicore ones, which free the next s and p shells. With either they were about 4% too small at O, and 3% too large at H. In four cells of amorphous InGaZnO₄, semicore potentials raised In's by 10%, Ga's by 9% and Zn's by 4%. No value here is corrected for that. In five defects' cells with the usual potentials, a cutoff of 600 eV or four k-points moved an element's in r²SCAN by under 1% on average. No larger cell was tried, and no second code has repeated a film.", "lab_check": "Against seven measured couplings of Zn, Ga and O in crystalline oxides and hydroxides, r²SCAN's median miss was 20%, which misses our bar of 15%, LAK's 20% and HSE06's 18%. r²SCAN's were 20 to 26% too small at three Ga, 43% at the one Zn, and up to 17% too large at three O. With semicore potentials, which we tried afterwards, its median miss was 18%. We found none at In or H, or in a film.", "series": "Quadrupole couplings: pairs of H in oxygen vacancies in amorphous Ga₂O₃", "cell": {"name": "cell 2, site 148", "atoms_with_no_defect": "Ga72 O108", "side_Å": 12.88, "film's_density_g/cm³": 5.26}, "charge": "+2", "hydrogen_is": "one H on metal and a hydroxyl", "metals_about_the_vacant_site_in_the_perfect_film": "Ga3", "atoms_within_4_Å_of_the_defect_or_described_below,_by_their_numbers_in_this_cell,_xyz_in_Å": "the vacant site: 0.08 -0.04 -0.16; H 179: 0.00 0.00 0.00; H 180: -2.89 -1.66 1.13; O 131: -2.28 -1.06 1.60; Ga 19: -0.10 1.70 -0.07; O 97: -3.82 -2.22 -0.23; Ga 39: -0.40 -1.12 1.37; Ga 20: 2.04 0.08 -1.50; O 113: -0.91 -2.86 0.38; Ga 58: -2.90 0.70 1.74; Ga 2: -2.23 -2.99 -0.94; O 150: 1.63 1.82 -1.00; O 145: -4.55 0.40 1.01; O 73: -0.63 0.42 2.54; O 157: 1.54 -1.85 -1.43; O 105: -2.03 1.73 0.50; O 148: 1.30 -1.66 1.75; O 156: -2.37 -3.80 2.84; Ga 55: -4.85 -0.60 -0.58; O 143: -0.86 2.17 -1.77; O 93: 0.79 0.09 -2.99; O 158: -4.41 -1.88 3.62; Ga 13: -5.12 -3.50 0.25; Ga 14: 0.19 -1.77 -2.69; O 124: 0.35 2.78 1.36; Ga 11: -0.98 -4.20 1.68; Ga 57: -3.02 -2.85 4.25; O 109: 3.41 -0.25 -0.33; O 95: 2.26 0.87 2.36; Ga 0: 0.74 1.73 2.89; Ga 24: 3.08 -0.66 1.48; Ga 35: -2.72 1.94 -1.17; O 77: -3.14 0.91 3.56; O 144: -1.57 -2.17 -2.48; O 86: -3.74 0.54 -1.63; O 168: -6.41 -2.79 1.29; O 135: -1.64 -1.53 4.65; Ga 37: -3.53 -5.20 2.36; Ga 17: -4.56 -0.18 4.22; O 154: -4.63 -5.12 0.93; O 171: -2.64 -4.73 -1.31; Ga 23: 0.06 1.92 -3.59", "nuclei": [{"nucleus": "²H of atom 179", "is": "an H on metal", "neighbours_(and_how_many_O_each_metal_has)": "Ga at 1.71 Å (4 O), Ga at 1.82 Å (4 O); nearest O at 2.64 and 2.65 Å", "C_Q_MHz": {"r²SCAN": 0.06, "LAK": 0.062, "HSE06": 0.063}, "η": {"r²SCAN": 0.38, "LAK": 0.39, "HSE06": 0.38}}, {"nucleus": "²H of atom 180", "is": "a hydroxyl's H", "neighbours_(and_how_many_O_each_metal_has)": "nearest O at 0.975 and 1.74 Å; its O has Ga at 1.87 Å (4 O), Ga at 1.89 Å (4 O)", "C_Q_MHz": {"r²SCAN": 0.248, "LAK": 0.247, "HSE06": 0.249}, "η": {"r²SCAN": 0.09, "LAK": 0.09, "HSE06": 0.09}}, {"nucleus": "¹⁷O of atom 131", "is": "a hydroxyl's O", "neighbours_(and_how_many_O_each_metal_has)": "Ga at 1.87 Å (4 O), Ga at 1.89 Å (4 O); H at 0.975 Å", "from_the_defect_Å": 0.98, "in_the_perfect_film": "Ga at 1.87 Å (4 O), Ga at 1.88 Å (5 O), Ga at 1.88 Å (4 O)", "moved_from_there_Å": 0.16, "in_the_perfect_film_in_r²SCAN": {"C_Q_MHz": 5.65, "η": 0.14}, "C_Q_MHz": {"r²SCAN": 5.5, "LAK": -5.49, "HSE06": 5.69}, "η": {"r²SCAN": 0.94, "LAK": 0.94, "HSE06": 0.91}}, {"nucleus": "⁷¹Ga of atom 19", "is": "the nearest metal to an H on metal", "neighbours": "O at 1.84, 1.91, 1.97 and 2.01 Å; H at 1.71 Å; nearest metal Ga at 2.85 Å", "from_the_defect_Å": 1.71, "in_the_perfect_film": "O at 1.83, 1.86, 1.94, 1.99 and 2.02 Å; nearest metal Ga at 2.80 Å", "moved_from_there_Å": 0.11, "in_the_perfect_film_in_r²SCAN": {"C_Q_MHz": -16.5, "η": 0.37}, "C_Q_MHz": {"r²SCAN": 14.3, "LAK": 14.1, "HSE06": 14.6}, "η": {"r²SCAN": 0.95, "LAK": 1.0, "HSE06": 0.95}}], "other_atoms_within_4_Å": {"columns": "the atom (and its neighbours), its distance from the defect in Å, C_Q in MHz in the perfect film in r²SCAN, the same here in r²SCAN, LAK and HSE06, and η here in r²SCAN", "rows": ["O 97 (Ga3) 1.74 7.02 5.36 5.12 5.50 0.46", "Ga 39 (4 O and 1 H, was 5 O) 1.82 -21.3 32.5 32.5 33.8 0.86", "Ga 20 (4 O, was 5 O) 2.38 20.0 53.9 54.1 55.0 0.23", "O 113 (Ga3) 2.43 6.47 6.48 6.15 6.59 0.36", "Ga 58 (4 O) 2.43 -11.5 -13.1 -13.2 -13.5 0.74", "Ga 2 (4 O) 2.54 5.4 8.2 8.0 8.4 0.82", "O 150 (Ga3) 2.56 5.65 6.77 6.48 6.88 0.37", "O 145 (Ga3) 2.65 5.36 5.09 4.70 5.30 0.31", "O 73 (Ga3) 2.65 3.36 3.68 3.49 3.80 0.49", "O 157 (Ga3) 2.65 4.81 4.73 4.53 4.80 0.61", "O 105 (Ga3) 2.72 4.61 4.79 4.43 4.96 0.51", "O 148 (Ga3) 2.73 5.79 6.08 5.66 6.28 0.51", "O 156 (Ga3) 2.80 4.28 4.88 4.51 5.13 0.35", "Ga 55 (5 O) 2.81 14.8 16.3 16.4 16.9 0.15", "O 143 (Ga4) 2.88 -1.97 -1.85 -1.76 -1.91 0.34", "O 93 (Ga4) 2.92 2.99 2.66 2.53 2.77 0.16", "O 158 (Ga3) 2.93 5.74 5.24 4.90 5.41 0.30", "Ga 13 (4 O) 3.03 17.9 17.6 17.5 18.0 0.92", "Ga 14 (4 O) 3.07 24.1 27.1 27.2 28.1 0.42", "O 124 (Ga3) 3.11 5.90 6.34 5.94 6.53 0.01", "Ga 11 (4 O) 3.23 18.1 14.2 14.4 14.8 0.58", "Ga 57 (4 O) 3.34 14.1 -18.0 -18.0 -18.6 0.63", "O 109 (Ga3) 3.35 5.96 6.10 5.76 6.29 0.36", "O 95 (Ga3) 3.38 5.81 6.12 5.71 6.33 0.42", "Ga 0 (5 O) 3.45 12.3 -16.0 -16.1 -16.5 0.93", "Ga 24 (5 O) 3.48 -15.4 -16.6 -16.7 -17.2 0.20", "Ga 35 (4 O) 3.54 35.0 33.5 33.5 34.7 0.24", "O 77 (Ga3) 3.55 3.31 3.02 2.83 3.13 0.93", "O 144 (Ga3) 3.56 5.92 5.73 5.30 5.96 0.36", "O 86 (Ga3) 3.63 4.39 4.55 4.08 4.84 0.68", "O 168 (Ga3) 3.70 5.05 5.04 4.83 5.12 0.39", "O 135 (Ga3) 3.74 5.60 5.85 5.50 6.04 0.60", "Ga 37 (5 O) 3.81 14.8 15.2 15.4 15.7 0.83", "Ga 17 (4 O) 3.81 12.6 13.2 13.2 13.6 0.48", "O 154 (Ga3) 3.88 6.43 6.33 5.98 6.48 0.11", "O 171 (Ga3) 3.94 5.94 5.98 5.66 6.17 0.37", "Ga 23 (5 O) 3.94 11.9 -12.5 -12.5 -12.9 0.51"]}, "run_times": ["r²SCAN ground state, with core levels and field gradients, in VASP, 2 runs (180 to 181 atoms): 594 to 864 s each on 16 vCPUs (AMD EPYC).", "LAK ground state, with core levels and field gradients, in VASP (181 atoms): 1,299 s on 16 vCPUs (Intel Xeon).", "HSE06 ground state, with core levels and field gradients, in VASP (181 atoms): 3,083 s on 16 vCPUs (AMD EPYC)."]}